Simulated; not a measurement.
{"formula": "Ba2AlNbO6", "space_group": "Fm-3m", "property": "point defect", "of": {"defect": "interstitial O"}, "method": {"name": "HSE06 supercell at one k-point, with the atoms held where r²SCAN left them after a search in PBEsol, and corrected for its size", "program": "VASP 6.6.1, with our DFT code for the band gap and the permittivities, and pydefect 0.10.1 for the correction"}, "notes": ["Each charge's spin was chosen at a k-point that splits degenerate levels, and in PBEsol unless another came close there, so a higher one may be the true one. Only its likeliest places were calculated, so a lower one may have been missed. Only the nearest neighbours are listed, so longer bonds may be left out.", "The remaining notes are on the crystal's structure and ground state.", "In a wide-gap oxide of Ti, V, Nb, Ta, Mo or W, the gap in r²SCAN is typically 0 to 15% below the measured edge of absorption, by our tests."], "caution": "Some of these results are doubtful; see the notes after them.", "values": {"host_band_gap_eV": 4.49, "stable_charges": [2, 1, 0, -2], "transition_levels": [{"charges": "+2/+1", "above_valence_band_eV": 0.49, "below_conduction_band_eV": 3.99}, {"charges": "+1/0", "above_valence_band_eV": 0.8, "below_conduction_band_eV": 3.69}, {"charges": "0/-2", "above_valence_band_eV": 3.55, "below_conduction_band_eV": 0.93}]}, "structure": {"cell": {"a": 7.976}, "sites": [["Ba", "8c", 0.25, 0.25, 0.25], ["Al", "4a", 0, 0, 0], ["Nb", "4b", 0.5, 0.5, 0.5], ["O", "24e", 0.2476, 0, 0]], "relaxed_in": "r²SCAN", "starting_structure": "a calculated one from the Alexandria database"}, "ground_state": {"method": "r²SCAN", "program": "our DFT code", "energy_above_hull_meV_per_atom": 10, "magnetic_order": "none"}, "notes_on_the_results": {"notes": ["Charges from +2 to −2 were calculated, in a supercell of 60 atoms whose images lie 9.8 Å apart. There, at one mean-value k-point, away from Γ, VASP relaxed 16 defect structures with PBEsol, and then, with r²SCAN, the best at each charge that the defect held. A relaxation stops, often at its first step in the second functional, once it is predicted to gain under 4 meV more in the first or 8 meV in the second, and that gain is counted. One that runs out of steps may have up to 50 meV left. The size correction (after Kumagai and Oba) uses a static permittivity of 28.", "VASP then ran HSE06 on five of the defect's structures and on the perfect cell, with the atoms held. Those are the states that were stable in r²SCAN or might become so, and the hybrid hasn't tested any other charge. The valence-band top is the perfect cell's highest level, moved by r²SCAN's step from its k-point to the true top, and the gap of 4.5 eV is HSE06's by our DFT code.", "As the Fermi level rises through the gap, the defect's charge goes from +2 to +1, then 0, then −2. (+2/+1) lies 0.49 eV above the valence-band top and 3.99 eV below the conduction-band bottom. (+1/0) lies 0.80 eV above the valence-band top and 3.69 eV below the conduction-band bottom. (0/−2) lies 3.55 eV above the valence-band top and 0.93 eV below the conduction-band bottom. It takes more than one electron at once (negative U), and there the charge −1 lies 0.15 eV higher.", "Counting from the valence-band top, the study from r²SCAN's energies, in the same gap, has (+2/+1) at 0.28 eV; (+1/0) at 0.94 eV; (0/−1) at 3.53 eV; (−1/−2) at 3.55 eV.", "At a charge of −2, it has 1 Nb at 1.86 Å, 2 O at 2.21 Å and 2 Ba at 2.33 Å. At a charge of 0, it has 1 O at 1.46 Å. At a charge of +1, with one unpaired electron and 72% of the atoms' spin on two O, it has 1 O at 1.34 Å. At a charge of +2, it has 2 O at 1.46 Å.", "At a charge of +1, HSE06 leaves a force of 1.9 eV/Å, net of any in the perfect cell, on an atom, so that state might gain up to some tenths of an eV by relaxing.", "In the study in r²SCAN, the last hole at a charge of +2 is bound hardly more deeply, if at all, than one that traps itself in the perfect crystal, which gains 0.30 eV with its self-interaction avoided. So it may belong or pass to the host, and that charge may not be stable. In such a compound of Nb, HSE06's gap may be too wide as well as too narrow, and the levels' depths err with it."], "on_the_method": {"known_error": "This sort of defect wasn't checked systematically, but donors' levels deeper than 0.1 eV were 0.3 eV from measured ones on average, and anion vacancies' 0.5 eV."}}, "run_times": {"this_property": ["Our DFT code, r²SCAN single point (10 atoms, 4×4×4 k-mesh): 4 s on 4 vCPUs (AMD EPYC).", "Our DFT code, HSE06 single point (10 atoms, 4×4×4 k-mesh): 10 s on 16 vCPUs (AMD EPYC).", "Our DFT code, r²SCAN single point with band energies (10 atoms, 5×5×5 k-mesh, bands at 4 k-points): 6 s on 4 vCPUs (AMD EPYC).", "Our DFT code, r²SCAN DFPT Γ-point phonons, permittivity and Born charges with their ground state (10 atoms, 4×4×4 k-mesh, further k-points of its own for the field's response): 22 s on 4 vCPUs (AMD EPYC).", "pydefect, finite-size charge corrections, 19 runs: 1 to 3 s each on 4 vCPUs, summing to 39 s.", "Its runs, timed or not, include those on the perfect crystal, and the semilocal search for the defect's structures."]}}